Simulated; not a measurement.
{"fragment": "Mo(PF3)", "formula": "MoPF3", "face": "Mo₅Si₃(110)", "about": "Part of a network of reactions for the thermal atomic layer deposition of Mo5Si3 on itself. The slab was cut from the crystal at rev-vdW-DF2's lattice (a = 9.661, c = 4.905 Å), and is 6.8 Å thick, with its lowest 39% of atoms held and Si outermost. In rev-vdW-DF2 it had the lowest surface energy of 18 endings of 3 low-index faces that aren't polar, each in its smallest cell, at chemical potentials midway between those of the film's equilibria with its two neighbouring solids. In rev-vdW-DF2's tests of this slab with Cl, CO and an adatom, a finer k-mesh than the energies' moved an energy of adsorption by up to 0.01 eV (0.7%), a wider cell (where the site was the same) by 0.010 eV (0.5%), and more held layers by 0.11 eV (5.8%), where the percentages are of those energies' mean size.", "method": "Plane-wave PAW DFT. rev-vdW-DF2 made the structures and vibrations, from starts that learned potentials proposed, and r²SCAN+rVV10, optB88-vdW and RPBE are single points on those structures. optB88-vdW is close kin to rev-vdW-DF2, so their agreement shows little, and RPBE has no dispersion, so it binds large fragments too weakly. A star marks what is adsorbed. Each fragment is alone in its cell on a clean face, where a film that grows is crowded and rough. Energies are electronic, with no zero-point energy unless they say so. The slab is Mo30Si24, with its lowest 21 atoms held, in a cell of 1.01 nm² by 25 Å, with a dipole correction. Its k-mesh is 2×2 shifted for structures and 3×3 for energies, which are extrapolated from a Gaussian smearing of 0.2 eV. Each energy had a search for lower electronic states. rev-vdW-DF2's also tested for a magnet, and the other methods have spin only where it found one. Free molecules and solids were relaxed in rev-vdW-DF2 too, in cells and meshes of their own, and each method has one cutoff for them and the slab. Atoms count as bonded within 1.22 times the sum of their covalent radii plus 0.1 Å, and hollows of different stacking aren't told apart. Wavenumbers are with the slab held still, so by the reduced mass the stretch of a bond to one of its atoms is too low, by up to about half where that atom is much the lighter.", "search": "The learned potential PET-MAD relaxed 112 starts, which were made by docking it at random sites. It then tried 96 changes to the lowest. Another learned potential relaxed 144 more starts. DFT relaxed 6 of the proposed structures. Its state came from none of those searches' starts, but from a second search or a saddle's descent.", "known_errors": ["Against 9 binding energies of H, O and small molecules on Ru, Rh and Ir, derived from measurements, the mean absolute error was 0.33 eV (29% of the mean size) in rev-vdW-DF2, 0.49 (43%) in r²SCAN+rVV10, 0.33 (29%) in optB88-vdW and 0.29 (25%) in RPBE. In rev-vdW-DF2, all of them were too strong. RPBE's error is mostly that of NH₃ and two alkanes, which it binds too weakly or not at all. In rev-vdW-DF2, 7 differences between them of over 0.2 eV (0.61 on average) were 25% off, and 100% had the right sign. So rev-vdW-DF2 missed our pass mark (0.2 eV and 25%, with differences under 50% off and 85% right in sign). Trends between faces are barely tested. No measured case had a halogen, a precursor or a large ligand, or was on Mo or a compound.", "In all 26 whole reactions that were checked against tabulated enthalpies (of metal halides, carbonyls and RuO₄), all four methods put the way from the gaseous precursor to the film too far uphill, by a mean 1.6 to 1.9 eV a molecule (47% to 57% of the mean size). Their spread doesn't show this error, and how it's shared among the steps is unknown.", "A random 75 early fragments were searched again, about three times as hard and from another seed. In rev-vdW-DF2 that found a state over 0.1 eV lower (3% of a mean formation energy) in 6 of them, by at most 0.8 eV. The larger ones among them had had about 50 to 65 starts on PET-MAD, where later ones have 112."], "first_starts_that_became_something_else_on_PET-MAD": {"Mo(PF2)* + F*": 31, "Mo(PF)F* + F*": 6, "Mo(PF2)F*": 5, "Mo(PF)* + 2 F*": 3, "others": 4}, "formation_energy_eV": {"reaction": "Mo(solid) + 3 HF(g) + PH3(g) → Mo(PF3)* + 3 H2(g)", "rev-vdW-DF2": -1.35, "r²SCAN+rVV10": -1.66, "optB88-vdW": -1.51, "RPBE": -0.44, "range": "1.22 eV, 98% of their mean size (0.31 eV without RPBE)", "signs": "agree"}, "in_rev-vdW-DF2": {"bonded": "Mo to 3 Mo and 3 Si; P to 1 Mo", "bonds_to_the_slab_Å": {"Mo1–Si(s)": [2.37, 2.41, 2.43], "Mo1–Mo(s)": [2.88, 2.94, 3.02], "P3–Mo(s)": [2.31]}, "own_bonds_Å": {"F2–P3": 1.59, "Mo1–F4": 2.25, "P3–F4": 1.73, "P3–F5": 1.59}, "bader_charge_e": -0.2, "bader_charges_e": {"Mo1": 0.25, "F2": -0.8, "P3": 1.94, "F4": -0.79, "F5": -0.8}, "work_function_eV": {"clean": 4.92, "with_it": 4.81}, "d_band_centre_of_the_bonded_atoms_when_clean_eV": -0.34, "largest_move_of_a_slab_atom_Å": 0.26, "wavenumbers_cm-1": "51 61 100 137 188 195 203 214 235 305 368 449 503 769 795", "poses_and_their_eV_above_it_on_the_structures_mesh": [["Mo to 3 Mo and 3 Si; P to 1 Mo", 0.0], ["Mo to 3 Mo and 3 Si", 0.2], ["Mo to 3 Mo and 3 Si", 0.28]], "structure_Å": "Mo1 0.00 0.00 0.70; F2 0.45 3.99 2.66; P3 -0.30 3.26 1.45; F4 0.09 1.73 2.15; F5 -1.73 3.31 2.13; Mo(s) -0.58 -0.71 -2.02; Si(s) 1.15 1.12 -1.03; Mo(s) -1.67 1.73 -0.98; Mo(s) 1.97 -1.55 -0.98; Si(s) -2.23 -0.67 0.08; Si(s) -0.39 -2.32 0.10; Mo(s) 0.17 3.73 -0.76"}, "notes_on_the_results": {"doubts": ["It has a ligand that touches its Mo only by another atom than the usual P, which is 3.36 Å away."]}, "run_times": ["a search for a fragment's poses with the learned potential PET-MAD (59 atoms): 608 s on 16 vCPUs (AMD EPYC).", "relaxations with a learned potential, and not DFT (59 atoms): 30 s on one shared H100.", "rev-vdW-DF2 relaxation of a slab, 7 runs (54 to 59 atoms): 20 to 215 s each on 16 vCPUs (AMD EPYC, Intel Xeon).", "rev-vdW-DF2 single point on a slab, with a search for lower electronic states, 3 runs (54 to 59 atoms): 17 to 258 s each on 16 vCPUs (AMD EPYC, Intel Xeon).", "r²SCAN+rVV10 single point on a slab, with a search for lower electronic states, 2 runs (54 to 59 atoms): 51 to 190 s each on 16 vCPUs (AMD EPYC, Intel Xeon).", "optB88-vdW single point on a slab, with a search for lower electronic states, 2 runs (54 to 59 atoms): 41 to 72 s each on 16 vCPUs (Intel Xeon).", "RPBE single point on a slab, with a search for lower electronic states, 2 runs (54 to 59 atoms): 23 to 41 s each on 16 vCPUs (AMD EPYC, Intel Xeon).", "rev-vdW-DF2 force constants of an adsorbate by finite differences in the DFT code (59 atoms): 356 s on 16 vCPUs (AMD EPYC)."]}